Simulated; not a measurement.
{"material": "amorphous Sc₁O₁.₂₉N₀.₁₄ on 4H-SiC", "family": "amorphous insulators on GaN and silicon carbide", "design": {"channel": "4H-SiC", "host": "Sc", "guest": null, "share": 0.4, "nitrogen": 0.1}, "what": "one periodic stack of amorphous Sc₁O₁.₂₉N₀.₁₄ and 4H-SiC(0001), with two interfaces", "formula": "Sc41C120H24N7O63Si120", "method": "Quenched from the melt with the learned potential PET-MAD, and partly relaxed in r²SCAN with the channel's inner planes held. The barriers use this stack's line-up, HSE06 edges for the channel, and dielectric-dependent PBE0 edges for the vibrating glass. The channel is two mirrored halves, whose backs are capped with hydrogen and face each other across a gap.", "check_against_measurements": {"summary": "Barriers for holes were compared with 18 photoemission values from three groups, mostly of simple oxides on GaN. A change of insulator within one group's values was 0.63 eV off, against 1.03 eV for predicting no change, but among the metal oxides alone it was hardly better than predicting no change. Barriers for electrons failed the same check (1.6 eV off, no better than no change), and oxynitrides, the interface's own dipole and the other properties are unchecked.", "properties": {"barrier for holes": {"bar": "missed, with an error in a change of 0.63 eV, where 0.5 was allowed and predicting no change gives 1.03", "least_change_taken_as_resolved": "0.65 eV"}}, "failed": {"barrier for electrons": "an error in a change of 1.63 eV, against a bar of 0.50 and 1.60 for predicting no change"}}, "known_limit": "Against 12 measured cases on GaN and SiC, ten of this method's conduction edges were within about 0.8 eV, as often high as low. MgO's was about 3 eV too low, and that of an oxide of Al and Ti 1.5 eV too high. So a change in the barrier for electrons between insulators was no better than predicting none.", "caveats": ["By our own rule, a cell is partly crystallised if its cations' strongest Bragg peak is over half a perfect crystal's. Glassy ones have 0.15 to 0.4 of it, and some lie between.", "The hybrid's gaps of these glasses can miss those of real films by about 2 eV either way. Silica's is 9.9 eV against a measured 8.9 (Afanas'ev and Stesmans, 2000), and MgO's barriers on GaN are 2.3 eV for holes and 0.1 for electrons, against a measured 1.2 and 2.8 (Supardan and colleagues, 2019)."], "quench_ps": 13.8, "partly_crystallised": false, "strongest_bragg_peak_of_the_cations": 0.347, "barriers_ev": {"electrons": 0.218, "holes": 1.7}, "r2scan_gap_at_one_k_point_ev": 2.377, "largest_force_left_ev_angstrom": 0.106, "structure_from_learned_potential": {"lattice_angstrom": [[9.228, 5.328, 0.0], [-9.228, 5.328, 0.0], [0.0, 0.0, 43.71]], "sites_fractional": [["Si", 0.0017, 0.4984, 0.6269], ["Si", 0.1678, 0.8323, 0.6271], ["Si", 0.0007, 0.9989, 0.627], ["Si", 0.168, 0.3319, 0.6279], ["Si", 0.3352, 0.6661, 0.6276], ["Si", 0.3347, 0.1648, 0.627], ["Si", 0.4997, 0.4983, 0.6267], ["Si", 0.6665, 0.8331, 0.6281], ["Si", 0.5002, 0.9966, 0.6281], ["Si", 0.6678, 0.3314, 0.6283], ["Si", 0.8365, 0.6685, 0.6254], ["Si", 0.8338, 0.1653, 0.6278], ["C", 0.1685, 0.6659, 0.613], ["C", 0.3336, 0.9984, 0.6127], ["C", 0.1671, 0.1655, 0.6132], ["C", 0.333, 0.4987, 0.6131], ["C", 0.5006, 0.8306, 0.6128], ["C", 0.5003, 0.3322, 0.6126], ["C", 0.667, 0.6665, 0.6129], ["C", 0.834, 0.9985, 0.6133], ["C", 0.6679, 0.165, 0.613], ["C", 0.8353, 0.4997, 0.6128], ["C", 0.0027, 0.8349, 0.6122], ["C", 0.0013, 0.3316, 0.613], ["Si", 0.1672, 0.6667, 0.5696], ["Si", 0.3336, 0.9998, 0.5696], ["Si", 0.1667, 0.1665, 0.5696], ["Si", 0.333, 0.4997, 0.5696], ["Si", 0.5001, 0.8328, 0.5697], ["Si", 0.5001, 0.333, 0.5696], ["Si", 0.6663, 0.6667, 0.5695], ["Si", 0.833, 0.9997, 0.5697], ["Si", 0.6669, 0.1665, 0.5699], ["Si", 0.8335, 0.4996, 0.5696], ["Si", 0.0007, 0.834, 0.5691], ["Si", 1.0, 0.3328, 0.5697], ["C", 0.1667, 0.5, 0.5551], ["C", 0.3333, 0.8333, 0.5551], ["C", 0.1667, 1.0, 0.5551], ["C", 0.3333, 0.3333, 0.5551], ["C", 0.5, 0.6667, 0.5551], ["C", 0.5, 0.1667, 0.5551], ["C", 0.6667, 0.5, 0.5551], ["C", 0.8333, 0.8333, 0.5551], ["C", 0.6667, 1.0, 0.5551], ["C", 0.8333, 0.3333, 0.5551], ["C", 0.0, 0.6667, 0.5551], ["C", 0.0, 0.1667, 0.5551], ["Si", 0.1667, 0.5, 0.5118], ["Si", 0.3333, 0.8333, 0.5118], ["Si", 0.1667, 1.0, 0.5118], ["Si", 0.3333, 0.3333, 0.5118], ["Si", 0.5, 0.6667, 0.5118], ["Si", 0.5, 0.1667, 0.5118], ["Si", 0.6667, 0.5, 0.5118], ["Si", 0.8333, 0.8333, 0.5118], ["Si", 0.6667, 1.0, 0.5118], ["Si", 0.8333, 0.3333, 0.5118], ["Si", 0.0, 0.6667, 0.5118], ["Si", 0.0, 0.1667, 0.5118], ["C", 0.1667, 0.6667, 0.4973], ["C", 0.3333, 0.0, 0.4973], ["C", 0.1667, 0.1667, 0.4973], ["C", 0.3333, 0.5, 0.4973], ["C", 0.5, 0.8333, 0.4973], ["C", 0.5, 0.3333, 0.4973], ["C", 0.6667, 0.6667, 0.4973], ["C", 0.8333, 0.0, 0.4973], ["C", 0.6667, 0.1667, 0.4973], ["C", 0.8333, 0.5, 0.4973], ["C", 0.0, 0.8333, 0.4973], ["C", 0.0, 0.3333, 0.4973], ["Si", 0.1667, 0.6667, 0.4541], ["Si", 0.3333, 0.0, 0.4541], ["Si", 0.1667, 0.1667, 0.4541], ["Si", 0.3333, 0.5, 0.4541], ["Si", 0.5, 0.8333, 0.4541], ["Si", 0.5, 0.3333, 0.4541], ["Si", 0.6667, 0.6667, 0.4541], ["Si", 0.8333, 0.0, 0.4541], ["Si", 0.6667, 0.1667, 0.4541], ["Si", 0.8333, 0.5, 0.4541], ["Si", 0.0, 0.8333, 0.4541], ["Si", 0.0, 0.3333, 0.4541], ["C", 1.0, 0.5, 0.4399], ["C", 0.1667, 0.8333, 0.4399], ["C", 0.0, 0.0, 0.4399], ["C", 0.1667, 0.3333, 0.4399], ["C", 0.3333, 0.6667, 0.4399], ["C", 0.3333, 0.1667, 0.4399], ["C", 0.5, 0.5, 0.4399], ["C", 0.6667, 0.8333, 0.4399], ["C", 0.5, 1.0, 0.4399], ["C", 0.6667, 0.3333, 0.4399], ["C", 0.8333, 0.6667, 0.4399], ["C", 0.8333, 0.1667, 0.4399], ["Si", 1.0, 0.5, 0.3965], ["Si", 0.1667, 0.8333, 0.3965], ["Si", 0.0, 0.0, 0.3965], ["Si", 0.1667, 0.3333, 0.3965], ["Si", 0.3333, 0.6667, 0.3965], ["Si", 0.3333, 0.1667, 0.3965], ["Si", 0.5, 0.5, 0.3965], ["Si", 0.6667, 0.8333, 0.3965], ["Si", 0.5, 1.0, 0.3965], ["Si", 0.6667, 0.3333, 0.3965], ["Si", 0.8333, 0.6667, 0.3965], ["Si", 0.8333, 0.1667, 0.3965], ["C", 0.1667, 0.6667, 0.3821], ["C", 0.3333, 0.0, 0.3821], ["C", 0.1667, 0.1667, 0.3821], ["C", 0.3333, 0.5, 0.3821], ["C", 0.5, 0.8333, 0.3821], ["C", 0.5, 0.3333, 0.3821], ["C", 0.6667, 0.6667, 0.3821], ["C", 0.8333, 0.0, 0.3821], ["C", 0.6667, 0.1667, 0.3821], ["C", 0.8333, 0.5, 0.3821], ["C", 0.0, 0.8333, 0.3821], ["C", 0.0, 0.3333, 0.3821], ["H", 0.1667, 0.6667, 0.3576], ["H", 0.3333, 0.0, 0.3576], ["H", 0.1667, 0.1667, 0.3576], ["H", 0.3333, 0.5, 0.3576], ["H", 0.5, 0.8333, 0.3576], ["H", 0.5, 0.3333, 0.3576], ["H", 0.6667, 0.6667, 0.3576], ["H", 0.8333, 0.0, 0.3576], ["H", 0.6667, 0.1667, 0.3576], ["H", 0.8333, 0.5, 0.3576], ["H", 0.0, 0.8333, 0.3576], ["H", 0.0, 0.3333, 0.3576], ["Si", 0.9992, 0.5045, 0.9999], ["Si", 0.1623, 0.8324, 0.0001], ["Si", 0.9973, 0.9992, 0.9996], ["Si", 0.1693, 0.3403, 0.9972], ["Si", 0.3329, 0.6721, 0.0013], ["Si", 0.3346, 0.1703, 0.9997], ["Si", 0.5014, 0.5039, 0.9995], ["Si", 0.659, 0.8349, 0.9973], ["Si", 0.5002, 0.0039, 0.0016], ["Si", 0.6679, 0.3386, 0.9991], ["Si", 0.832, 0.6709, 0.0017], ["Si", 0.8372, 0.1693, 0.0004], ["C", 0.1646, 0.6684, 0.015], ["C", 0.331, 0.0014, 0.0139], ["C", 0.1656, 0.1698, 0.0128], ["C", 0.3334, 0.5034, 0.0138], ["C", 0.4988, 0.8371, 0.0151], ["C", 0.5007, 0.3357, 0.0141], ["C", 0.6652, 0.6713, 0.0141], ["C", 0.831, 0.9997, 0.0136], ["C", 0.6694, 0.1711, 0.0141], ["C", 0.8329, 0.503, 0.0143], ["C", 0.9996, 0.8363, 0.0152], ["C", 0.0023, 0.3378, 0.0134], ["Si", 0.1661, 0.6668, 0.0578], ["Si", 0.3325, 0.0, 0.0575], ["Si", 0.1664, 0.1676, 0.0568], ["Si", 0.3331, 0.5001, 0.0572], ["Si", 0.5003, 0.8338, 0.0578], ["Si", 0.5002, 0.3337, 0.0573], ["Si", 0.6661, 0.6678, 0.0572], ["Si", 0.8327, 0.9995, 0.0571], ["Si", 0.6674, 0.1676, 0.0575], ["Si", 0.833, 0.5001, 0.0576], ["Si", 1.0, 0.8341, 0.0579], ["Si", 0.001, 0.3343, 0.0571], ["C", 0.1667, 0.5, 0.0719], ["C", 0.3333, 0.8333, 0.0719], ["C", 0.1667, 1.0, 0.0719], ["C", 0.3333, 0.3333, 0.0719], ["C", 0.5, 0.6667, 0.0719], ["C", 0.5, 0.1667, 0.0719], ["C", 0.6667, 0.5, 0.0719], ["C", 0.8333, 0.8333, 0.0719], ["C", 0.6667, 1.0, 0.0719], ["C", 0.8333, 0.3333, 0.0719], ["C", 0.0, 0.6667, 0.0719], ["C", 0.0, 0.1667, 0.0719], ["Si", 0.1667, 0.5, 0.1152], ["Si", 0.3333, 0.8333, 0.1152], ["Si", 0.1667, 1.0, 0.1152], ["Si", 0.3333, 0.3333, 0.1152], ["Si", 0.5, 0.6667, 0.1152], ["Si", 0.5, 0.1667, 0.1152], ["Si", 0.6667, 0.5, 0.1152], ["Si", 0.8333, 0.8333, 0.1152], ["Si", 0.6667, 1.0, 0.1152], ["Si", 0.8333, 0.3333, 0.1152], ["Si", 0.0, 0.6667, 0.1152], ["Si", 0.0, 0.1667, 0.1152], ["C", 0.1667, 0.6667, 0.1296], ["C", 0.3333, 0.0, 0.1296], ["C", 0.1667, 0.1667, 0.1296], ["C", 0.3333, 0.5, 0.1296], ["C", 0.5, 0.8333, 0.1296], ["C", 0.5, 0.3333, 0.1296], ["C", 0.6667, 0.6667, 0.1296], ["C", 0.8333, 0.0, 0.1296], ["C", 0.6667, 0.1667, 0.1296], ["C", 0.8333, 0.5, 0.1296], ["C", 0.0, 0.8333, 0.1296], ["C", 0.0, 0.3333, 0.1296], ["Si", 0.1667, 0.6667, 0.1728], ["Si", 0.3333, 0.0, 0.1728], ["Si", 0.1667, 0.1667, 0.1728], ["Si", 0.3333, 0.5, 0.1728], ["Si", 0.5, 0.8333, 0.1728], ["Si", 0.5, 0.3333, 0.1728], ["Si", 0.6667, 0.6667, 0.1728], ["Si", 0.8333, 0.0, 0.1728], ["Si", 0.6667, 0.1667, 0.1728], ["Si", 0.8333, 0.5, 0.1728], ["Si", 0.0, 0.8333, 0.1728], ["Si", 0.0, 0.3333, 0.1728], ["C", 1.0, 0.5, 0.1871], ["C", 0.1667, 0.8333, 0.1871], ["C", 0.0, 0.0, 0.1871], ["C", 0.1667, 0.3333, 0.1871], ["C", 0.3333, 0.6667, 0.1871], ["C", 0.3333, 0.1667, 0.1871], ["C", 0.5, 0.5, 0.1871], ["C", 0.6667, 0.8333, 0.1871], ["C", 0.5, 1.0, 0.1871], ["C", 0.6667, 0.3333, 0.1871], ["C", 0.8333, 0.6667, 0.1871], ["C", 0.8333, 0.1667, 0.1871], ["Si", 1.0, 0.5, 0.2304], ["Si", 0.1667, 0.8333, 0.2304], ["Si", 0.0, 0.0, 0.2304], ["Si", 0.1667, 0.3333, 0.2304], ["Si", 0.3333, 0.6667, 0.2304], ["Si", 0.3333, 0.1667, 0.2304], ["Si", 0.5, 0.5, 0.2304], ["Si", 0.6667, 0.8333, 0.2304], ["Si", 0.5, 1.0, 0.2304], ["Si", 0.6667, 0.3333, 0.2304], ["Si", 0.8333, 0.6667, 0.2304], ["Si", 0.8333, 0.1667, 0.2304], ["C", 0.1667, 0.6667, 0.2448], ["C", 0.3333, 0.0, 0.2448], ["C", 0.1667, 0.1667, 0.2448], ["C", 0.3333, 0.5, 0.2448], ["C", 0.5, 0.8333, 0.2448], ["C", 0.5, 0.3333, 0.2448], ["C", 0.6667, 0.6667, 0.2448], ["C", 0.8333, 0.0, 0.2448], ["C", 0.6667, 0.1667, 0.2448], ["C", 0.8333, 0.5, 0.2448], ["C", 0.0, 0.8333, 0.2448], ["C", 0.0, 0.3333, 0.2448], ["H", 0.1667, 0.6667, 0.2693], ["H", 0.3333, 0.0, 0.2693], ["H", 0.1667, 0.1667, 0.2693], ["H", 0.3333, 0.5, 0.2693], ["H", 0.5, 0.8333, 0.2693], ["H", 0.5, 0.3333, 0.2693], ["H", 0.6667, 0.6667, 0.2693], ["H", 0.8333, 0.0, 0.2693], ["H", 0.6667, 0.1667, 0.2693], ["H", 0.8333, 0.5, 0.2693], ["H", 0.0, 0.8333, 0.2693], ["H", 0.0, 0.3333, 0.2693], ["Sc", 0.365, 0.6086, 0.8681], ["O", 0.8404, 0.6791, 0.663], ["O", 0.5132, 0.597, 0.8422], ["O", 0.1523, 0.8177, 0.6646], ["O", 0.1828, 0.4428, 0.855], ["Sc", 0.705, 0.1576, 0.7495], ["Sc", 0.8007, 0.0727, 0.8753], ["N", 0.6403, 0.8337, 0.9582], ["O", 0.4162, 0.0737, 0.8254], ["O", 0.4106, 0.4539, 0.8943], ["O", 0.9789, 0.2587, 0.8971], ["O", 0.8382, 0.6799, 0.9643], ["Sc", 0.0012, 0.4178, 0.7978], ["O", 0.0533, 0.5744, 0.9016], ["O", 0.4768, 0.6633, 0.7233], ["Sc", 0.3555, 0.3502, 0.9357], ["Sc", 0.1266, 0.2721, 0.754], ["O", 0.6768, 0.4187, 0.8461], ["O", 0.3702, 0.8274, 0.7835], ["O", 0.3199, 0.7974, 0.7225], ["O", 0.6849, 0.9365, 0.838], ["O", 0.1675, 0.4931, 0.7184], ["Sc", 0.6786, 0.1726, 0.9417], ["Sc", 0.3118, 0.6424, 0.7568], ["O", 0.6745, 0.9901, 0.7221], ["Sc", 0.662, 0.6983, 0.7462], ["O", 0.5002, 0.5028, 0.6646], ["Sc", 0.5949, 0.2615, 0.8121], ["O", 0.5074, 0.0135, 0.9637], ["O", 0.8384, 0.3439, 0.7267], ["O", 0.0018, 0.9957, 0.6656], ["Sc", 0.9553, 0.8706, 0.871], ["Sc", 0.1798, 0.7555, 0.8097], ["Sc", 0.9696, 0.3335, 0.6957], ["O", 0.148, 0.9814, 0.7236], ["Sc", 0.9965, 0.8229, 0.6932], ["O", 0.7967, 0.7157, 0.8444], ["Sc", 0.8291, 0.997, 0.6949], ["O", 0.1848, 0.1617, 0.9105], ["O", 0.0038, 0.1697, 0.7156], ["Sc", 0.1749, 0.5357, 0.9367], ["N", 0.493, 0.9867, 0.6663], ["Sc", 0.9483, 0.6448, 0.9313], ["O", 0.3445, 0.946, 0.9104], ["O", 0.7984, 0.41, 0.7896], ["Sc", 0.6223, 0.5353, 0.8735], ["O", 0.9301, 0.2355, 0.7736], ["O", 0.2997, 0.2671, 0.8369], ["Sc", 0.4845, 0.327, 0.7451], ["Sc", 0.6755, 0.7641, 0.8156], ["Sc", 0.3896, 0.446, 0.8081], ["N", 0.6636, 0.3342, 0.6669], ["Sc", 0.2154, 0.9947, 0.9332], ["O", 0.8014, 0.9033, 0.7826], ["Sc", 0.4999, 0.9448, 0.8186], ["O", 0.2224, 0.4443, 0.7847], ["N", 0.1722, 0.3499, 0.9568], ["O", 0.6753, 0.3368, 0.9616], ["O", 0.0981, 0.605, 0.7749], ["Sc", 0.9874, 0.9071, 0.7627], ["O", 0.1267, 0.8692, 0.846], ["Sc", 0.5045, 0.1548, 0.6874], ["Sc", 0.8614, 0.5322, 0.748], ["Sc", 0.172, 0.2529, 0.8701], ["O", 0.1467, 0.825, 0.9628], ["Sc", 0.1608, 0.6622, 0.6928], ["O", 0.3358, 0.6882, 0.9058], ["Sc", 0.2163, 0.795, 0.8824], ["O", 0.6496, 0.0503, 0.9048], ["O", 0.1683, 0.913, 0.784], ["O", 0.1757, 0.3301, 0.6659], ["Sc", 0.2109, 0.0629, 0.8198], ["O", 0.0137, 0.062, 0.8475], ["N", 0.666, 0.5157, 0.7314], ["O", 0.0053, 0.519, 0.9619], ["O", 0.8478, 0.166, 0.6654], ["N", 0.3066, 0.3186, 0.725], ["O", 0.5235, 0.6425, 0.7834], ["O", 0.8465, 0.1729, 0.9621], ["Sc", 0.6781, 0.5111, 0.685], ["O", 0.6488, 0.1106, 0.7945], ["Sc", 0.3097, 0.9508, 0.7475], ["O", 0.3353, 0.1714, 0.9619], ["Sc", 0.5035, 0.845, 0.6949], ["O", 0.012, 0.566, 0.8335], ["O", 0.4988, 0.4962, 0.9626], ["Sc", 0.8384, 0.5773, 0.8187], ["O", 0.8901, 0.2484, 0.8383], ["O", 0.3353, 0.6622, 0.666], ["O", 0.8513, 0.8447, 0.7221], ["O", 0.8646, 0.9581, 0.902], ["O", 0.9887, 0.9894, 0.9613], ["Sc", 0.0077, 0.1586, 0.9342], ["Sc", 0.9937, 0.4194, 0.8675], ["O", 0.4849, 0.3431, 0.7902], ["Sc", 0.4783, 0.8534, 0.9334], ["O", 0.3289, 0.7658, 0.8454], ["Sc", 0.8899, 0.091, 0.807], ["O", 0.7697, 0.6431, 0.9058], ["O", 0.0124, 0.4953, 0.6646], ["O", 0.668, 0.8424, 0.6659], ["O", 0.3323, 0.1607, 0.6649], ["N", 0.4965, 0.1409, 0.7367], ["O", 0.0877, 0.1094, 0.785], ["Sc", 0.789, 0.8078, 0.9368], ["O", 0.0008, 0.6671, 0.7167], ["Sc", 0.3428, 0.4895, 0.6959], ["Sc", 0.1818, 0.1595, 0.6947], ["O", 0.3279, 0.6851, 0.9639], ["O", 0.8583, 0.6911, 0.7793], ["O", 0.0567, 0.8322, 0.9063]]}, "structure_after_r2scan": {"lattice_angstrom": [[9.228, 5.328, 0.0], [-9.228, 5.328, 0.0], [0.0, 0.0, 43.71]], "sites_fractional": [["Si", 0.0007, 0.4966, 0.6266], ["Si", 0.1668, 0.8306, 0.6267], ["Si", 0.9999, 0.9972, 0.6268], ["Si", 0.1673, 0.3305, 0.6276], ["Si", 0.3346, 0.6648, 0.6273], ["Si", 0.3341, 0.1636, 0.6267], ["Si", 0.4993, 0.4973, 0.6265], ["Si", 0.6658, 0.8316, 0.6278], ["Si", 0.4995, 0.9958, 0.6279], ["Si", 0.6667, 0.3305, 0.628], ["Si", 0.8355, 0.6671, 0.6251], ["Si", 0.8334, 0.164, 0.6275], ["C", 0.1679, 0.6645, 0.6129], ["C", 0.3329, 0.9973, 0.6127], ["C", 0.1666, 0.1643, 0.6132], ["C", 0.3326, 0.4977, 0.6131], ["C", 0.5, 0.8299, 0.6128], ["C", 0.4994, 0.3312, 0.6125], ["C", 0.6663, 0.6653, 0.6128], ["C", 0.8334, 0.9973, 0.6132], ["C", 0.6675, 0.1641, 0.6131], ["C", 0.8347, 0.4987, 0.6128], ["C", 0.0019, 0.8334, 0.6121], ["C", 0.0007, 0.3303, 0.613], ["Si", 0.1671, 0.6665, 0.5695], ["Si", 0.3333, 0.9995, 0.5696], ["Si", 0.1665, 0.1663, 0.5696], ["Si", 0.333, 0.4995, 0.5695], ["Si", 0.5, 0.8327, 0.5696], ["Si", 0.4999, 0.3327, 0.5695], ["Si", 0.6662, 0.6665, 0.5694], ["Si", 0.833, 0.9994, 0.5697], ["Si", 0.6668, 0.1663, 0.5699], ["Si", 0.8334, 0.4992, 0.5695], ["Si", 0.0006, 0.8337, 0.5691], ["Si", 1.0, 0.3326, 0.5696], ["C", 0.1667, 0.5, 0.5551], ["C", 0.3333, 0.8333, 0.5551], ["C", 0.1667, 1.0, 0.5551], ["C", 0.3333, 0.3333, 0.5551], ["C", 0.5, 0.6667, 0.5551], ["C", 0.5, 0.1667, 0.5551], ["C", 0.6667, 0.5, 0.5551], ["C", 0.8333, 0.8333, 0.5551], ["C", 0.6667, 1.0, 0.5551], ["C", 0.8333, 0.3333, 0.5551], ["C", 0.0, 0.6667, 0.5551], ["C", 0.0, 0.1667, 0.5551], ["Si", 0.1667, 0.5, 0.5118], ["Si", 0.3333, 0.8333, 0.5118], ["Si", 0.1667, 1.0, 0.5118], ["Si", 0.3333, 0.3333, 0.5118], ["Si", 0.5, 0.6667, 0.5118], ["Si", 0.5, 0.1667, 0.5118], ["Si", 0.6667, 0.5, 0.5118], ["Si", 0.8333, 0.8333, 0.5118], ["Si", 0.6667, 1.0, 0.5118], ["Si", 0.8333, 0.3333, 0.5118], ["Si", 0.0, 0.6667, 0.5118], ["Si", 0.0, 0.1667, 0.5118], ["C", 0.1667, 0.6667, 0.4973], ["C", 0.3333, 0.0, 0.4973], ["C", 0.1667, 0.1667, 0.4973], ["C", 0.3333, 0.5, 0.4973], ["C", 0.5, 0.8333, 0.4973], ["C", 0.5, 0.3333, 0.4973], ["C", 0.6667, 0.6667, 0.4973], ["C", 0.8333, 0.0, 0.4973], ["C", 0.6667, 0.1667, 0.4973], ["C", 0.8333, 0.5, 0.4973], ["C", 0.0, 0.8333, 0.4973], ["C", 0.0, 0.3333, 0.4973], ["Si", 0.1667, 0.6667, 0.4541], ["Si", 0.3333, 0.0, 0.4541], ["Si", 0.1667, 0.1667, 0.4541], ["Si", 0.3333, 0.5, 0.4541], ["Si", 0.5, 0.8333, 0.4541], ["Si", 0.5, 0.3333, 0.4541], ["Si", 0.6667, 0.6667, 0.4541], ["Si", 0.8333, 0.0, 0.4541], ["Si", 0.6667, 0.1667, 0.4541], ["Si", 0.8333, 0.5, 0.4541], ["Si", 0.0, 0.8333, 0.4541], ["Si", 0.0, 0.3333, 0.4541], ["C", 1.0, 0.5, 0.4399], ["C", 0.1667, 0.8333, 0.4399], ["C", 0.0, 0.0, 0.4399], ["C", 0.1667, 0.3333, 0.4399], ["C", 0.3333, 0.6667, 0.4399], ["C", 0.3333, 0.1667, 0.4399], ["C", 0.5, 0.5, 0.4399], ["C", 0.6667, 0.8333, 0.4399], ["C", 0.5, 1.0, 0.4399], ["C", 0.6667, 0.3333, 0.4399], ["C", 0.8333, 0.6667, 0.4399], ["C", 0.8333, 0.1667, 0.4399], ["Si", 1.0, 0.5, 0.3965], ["Si", 0.1667, 0.8333, 0.3965], ["Si", 0.0, 0.0, 0.3965], ["Si", 0.1667, 0.3333, 0.3965], ["Si", 0.3333, 0.6667, 0.3965], ["Si", 0.3333, 0.1667, 0.3965], ["Si", 0.5, 0.5, 0.3965], ["Si", 0.6667, 0.8333, 0.3965], ["Si", 0.5, 1.0, 0.3965], ["Si", 0.6667, 0.3333, 0.3965], ["Si", 0.8333, 0.6667, 0.3965], ["Si", 0.8333, 0.1667, 0.3965], ["C", 0.1667, 0.6667, 0.3821], ["C", 0.3333, 0.0, 0.3821], ["C", 0.1667, 0.1667, 0.3821], ["C", 0.3333, 0.5, 0.3821], ["C", 0.5, 0.8333, 0.3821], ["C", 0.5, 0.3333, 0.3821], ["C", 0.6667, 0.6667, 0.3821], ["C", 0.8333, 0.0, 0.3821], ["C", 0.6667, 0.1667, 0.3821], ["C", 0.8333, 0.5, 0.3821], ["C", 0.0, 0.8333, 0.3821], ["C", 0.0, 0.3333, 0.3821], ["H", 0.1667, 0.6667, 0.3576], ["H", 0.3333, 0.0, 0.3576], ["H", 0.1667, 0.1667, 0.3576], ["H", 0.3333, 0.5, 0.3576], ["H", 0.5, 0.8333, 0.3576], ["H", 0.5, 0.3333, 0.3576], ["H", 0.6667, 0.6667, 0.3576], ["H", 0.8333, 0.0, 0.3576], ["H", 0.6667, 0.1667, 0.3576], ["H", 0.8333, 0.5, 0.3576], ["H", 0.0, 0.8333, 0.3576], ["H", 0.0, 0.3333, 0.3576], ["Si", 0.9992, 0.5038, 0.0003], ["Si", 0.1623, 0.8316, 0.0001], ["Si", 0.9968, 0.9976, 0.9998], ["Si", 0.1689, 0.3391, 0.9974], ["Si", 0.3326, 0.671, 0.0016], ["Si", 0.3344, 0.169, 0.9996], ["Si", 0.5008, 0.5023, 0.9998], ["Si", 0.6592, 0.8336, 0.9977], ["Si", 0.4996, 0.0026, 0.0015], ["Si", 0.6675, 0.3369, 0.9988], ["Si", 0.8318, 0.669, 0.0017], ["Si", 0.837, 0.1683, 0.0006], ["C", 0.1647, 0.6679, 0.0151], ["C", 0.3311, 0.0006, 0.0138], ["C", 0.1654, 0.1686, 0.0126], ["C", 0.3335, 0.5028, 0.0139], ["C", 0.4984, 0.8362, 0.015], ["C", 0.5006, 0.3343, 0.014], ["C", 0.6651, 0.6696, 0.0141], ["C", 0.8313, 0.9992, 0.0137], ["C", 0.669, 0.1697, 0.0139], ["C", 0.8325, 0.5016, 0.0143], ["C", 0.9993, 0.835, 0.0151], ["C", 0.0018, 0.3369, 0.0135], ["Si", 0.166, 0.6668, 0.0579], ["Si", 0.3325, 0.9998, 0.0574], ["Si", 0.1663, 0.1673, 0.0568], ["Si", 0.3329, 0.4999, 0.0572], ["Si", 0.5002, 0.8336, 0.0578], ["Si", 0.5003, 0.3334, 0.0573], ["Si", 0.6661, 0.6674, 0.0573], ["Si", 0.8326, 0.9992, 0.0572], ["Si", 0.6673, 0.1674, 0.0575], ["Si", 0.8329, 0.4998, 0.0576], ["Si", 1.0, 0.8339, 0.0579], ["Si", 0.0009, 0.3341, 0.0572], ["C", 0.1667, 0.5, 0.0719], ["C", 0.3333, 0.8333, 0.0719], ["C", 0.1667, 1.0, 0.0719], ["C", 0.3333, 0.3333, 0.0719], ["C", 0.5, 0.6667, 0.0719], ["C", 0.5, 0.1667, 0.0719], ["C", 0.6667, 0.5, 0.0719], ["C", 0.8333, 0.8333, 0.0719], ["C", 0.6667, 1.0, 0.0719], ["C", 0.8333, 0.3333, 0.0719], ["C", 0.0, 0.6667, 0.0719], ["C", 0.0, 0.1667, 0.0719], ["Si", 0.1667, 0.5, 0.1152], ["Si", 0.3333, 0.8333, 0.1152], ["Si", 0.1667, 1.0, 0.1152], ["Si", 0.3333, 0.3333, 0.1152], ["Si", 0.5, 0.6667, 0.1152], ["Si", 0.5, 0.1667, 0.1152], ["Si", 0.6667, 0.5, 0.1152], ["Si", 0.8333, 0.8333, 0.1152], ["Si", 0.6667, 1.0, 0.1152], ["Si", 0.8333, 0.3333, 0.1152], ["Si", 0.0, 0.6667, 0.1152], ["Si", 0.0, 0.1667, 0.1152], ["C", 0.1667, 0.6667, 0.1296], ["C", 0.3333, 0.0, 0.1296], ["C", 0.1667, 0.1667, 0.1296], ["C", 0.3333, 0.5, 0.1296], ["C", 0.5, 0.8333, 0.1296], ["C", 0.5, 0.3333, 0.1296], ["C", 0.6667, 0.6667, 0.1296], ["C", 0.8333, 0.0, 0.1296], ["C", 0.6667, 0.1667, 0.1296], ["C", 0.8333, 0.5, 0.1296], ["C", 0.0, 0.8333, 0.1296], ["C", 0.0, 0.3333, 0.1296], ["Si", 0.1667, 0.6667, 0.1728], ["Si", 0.3333, 0.0, 0.1728], ["Si", 0.1667, 0.1667, 0.1728], ["Si", 0.3333, 0.5, 0.1728], ["Si", 0.5, 0.8333, 0.1728], ["Si", 0.5, 0.3333, 0.1728], ["Si", 0.6667, 0.6667, 0.1728], ["Si", 0.8333, 0.0, 0.1728], ["Si", 0.6667, 0.1667, 0.1728], ["Si", 0.8333, 0.5, 0.1728], ["Si", 0.0, 0.8333, 0.1728], ["Si", 0.0, 0.3333, 0.1728], ["C", 1.0, 0.5, 0.1871], ["C", 0.1667, 0.8333, 0.1871], ["C", 0.0, 0.0, 0.1871], ["C", 0.1667, 0.3333, 0.1871], ["C", 0.3333, 0.6667, 0.1871], ["C", 0.3333, 0.1667, 0.1871], ["C", 0.5, 0.5, 0.1871], ["C", 0.6667, 0.8333, 0.1871], ["C", 0.5, 1.0, 0.1871], ["C", 0.6667, 0.3333, 0.1871], ["C", 0.8333, 0.6667, 0.1871], ["C", 0.8333, 0.1667, 0.1871], ["Si", 1.0, 0.5, 0.2304], ["Si", 0.1667, 0.8333, 0.2304], ["Si", 0.0, 0.0, 0.2304], ["Si", 0.1667, 0.3333, 0.2304], ["Si", 0.3333, 0.6667, 0.2304], ["Si", 0.3333, 0.1667, 0.2304], ["Si", 0.5, 0.5, 0.2304], ["Si", 0.6667, 0.8333, 0.2304], ["Si", 0.5, 1.0, 0.2304], ["Si", 0.6667, 0.3333, 0.2304], ["Si", 0.8333, 0.6667, 0.2304], ["Si", 0.8333, 0.1667, 0.2304], ["C", 0.1667, 0.6667, 0.2448], ["C", 0.3333, 0.0, 0.2448], ["C", 0.1667, 0.1667, 0.2448], ["C", 0.3333, 0.5, 0.2448], ["C", 0.5, 0.8333, 0.2448], ["C", 0.5, 0.3333, 0.2448], ["C", 0.6667, 0.6667, 0.2448], ["C", 0.8333, 0.0, 0.2448], ["C", 0.6667, 0.1667, 0.2448], ["C", 0.8333, 0.5, 0.2448], ["C", 0.0, 0.8333, 0.2448], ["C", 0.0, 0.3333, 0.2448], ["H", 0.1667, 0.6667, 0.2693], ["H", 0.3333, 0.0, 0.2693], ["H", 0.1667, 0.1667, 0.2693], ["H", 0.3333, 0.5, 0.2693], ["H", 0.5, 0.8333, 0.2693], ["H", 0.5, 0.3333, 0.2693], ["H", 0.6667, 0.6667, 0.2693], ["H", 0.8333, 0.0, 0.2693], ["H", 0.6667, 0.1667, 0.2693], ["H", 0.8333, 0.5, 0.2693], ["H", 0.0, 0.8333, 0.2693], ["H", 0.0, 0.3333, 0.2693], ["Sc", 0.3663, 0.5979, 0.8693], ["O", 0.8384, 0.6768, 0.6628], ["O", 0.5076, 0.5809, 0.8419], ["O", 0.1511, 0.8154, 0.6644], ["O", 0.1813, 0.4324, 0.8581], ["Sc", 0.7026, 0.1505, 0.7496], ["Sc", 0.7947, 0.0573, 0.8753], ["N", 0.6419, 0.8329, 0.9585], ["O", 0.4091, 0.0585, 0.8255], ["O", 0.4284, 0.4615, 0.8957], ["O", 0.968, 0.2435, 0.8966], ["O", 0.8369, 0.6757, 0.9643], ["Sc", 0.9934, 0.4015, 0.7974], ["O", 0.0505, 0.5664, 0.9017], ["O", 0.4733, 0.6589, 0.7233], ["Sc", 0.3571, 0.3484, 0.9359], ["Sc", 0.1214, 0.2571, 0.7542], ["O", 0.6729, 0.402, 0.8464], ["O", 0.3631, 0.8126, 0.7832], ["O", 0.3163, 0.7922, 0.7223], ["O", 0.6777, 0.9225, 0.8377], ["O", 0.1664, 0.491, 0.7177], ["Sc", 0.6794, 0.1687, 0.9417], ["Sc", 0.2997, 0.6296, 0.7556], ["O", 0.6731, 0.9853, 0.7218], ["Sc", 0.6562, 0.6926, 0.7459], ["O", 0.5006, 0.5017, 0.6646], ["Sc", 0.5875, 0.246, 0.8122], ["O", 0.507, 0.011, 0.9636], ["O", 0.8385, 0.3361, 0.7265], ["O", 0.0007, 0.9924, 0.6654], ["Sc", 0.9453, 0.849, 0.8717], ["Sc", 0.1734, 0.7423, 0.8092], ["Sc", 0.9707, 0.3294, 0.6951], ["O", 0.1464, 0.9763, 0.7235], ["Sc", 0.9952, 0.8191, 0.6927], ["O", 0.7895, 0.6987, 0.8437], ["Sc", 0.8275, 0.9924, 0.6944], ["O", 0.183, 0.1599, 0.9103], ["O", 0.0034, 0.165, 0.7151], ["Sc", 0.1752, 0.5335, 0.9372], ["N", 0.4916, 0.9859, 0.6664], ["Sc", 0.9528, 0.6441, 0.9321], ["O", 0.3455, 0.9423, 0.9098], ["O", 0.7901, 0.3938, 0.7888], ["Sc", 0.6245, 0.5268, 0.8733], ["O", 0.9224, 0.2197, 0.773], ["O", 0.2855, 0.2515, 0.837], ["Sc", 0.4829, 0.3226, 0.7456], ["Sc", 0.6681, 0.7488, 0.8158], ["Sc", 0.3814, 0.4316, 0.8083], ["N", 0.6611, 0.3329, 0.6667], ["Sc", 0.2174, 0.9925, 0.9328], ["O", 0.7922, 0.8843, 0.782], ["Sc", 0.4925, 0.9292, 0.8184], ["O", 0.2145, 0.4309, 0.7845], ["N", 0.1718, 0.3476, 0.9568], ["O", 0.676, 0.3334, 0.9612], ["O", 0.0907, 0.5909, 0.7742], ["Sc", 0.9828, 0.8932, 0.7623], ["O", 0.1194, 0.853, 0.8459], ["Sc", 0.5045, 0.1539, 0.6875], ["Sc", 0.8613, 0.5238, 0.7475], ["Sc", 0.1505, 0.2312, 0.8692], ["O", 0.1478, 0.8243, 0.9626], ["Sc", 0.1593, 0.6593, 0.6919], ["O", 0.3351, 0.6844, 0.906], ["Sc", 0.2173, 0.7877, 0.8824], ["O", 0.648, 0.041, 0.9053], ["O", 0.167, 0.904, 0.7839], ["O", 0.174, 0.3275, 0.6658], ["Sc", 0.2028, 0.0469, 0.8201], ["O", 0.9999, 0.0401, 0.8472], ["N", 0.6639, 0.5094, 0.7315], ["O", 0.0066, 0.5175, 0.9622], ["O", 0.8472, 0.1625, 0.6651], ["N", 0.3049, 0.3136, 0.7251], ["O", 0.5216, 0.6239, 0.7835], ["O", 0.8468, 0.171, 0.9623], ["Sc", 0.6785, 0.5105, 0.6849], ["O", 0.6441, 0.0956, 0.7947], ["Sc", 0.3075, 0.9454, 0.7472], ["O", 0.335, 0.1696, 0.9617], ["Sc", 0.5015, 0.8424, 0.6944], ["O", 0.0064, 0.5499, 0.8327], ["O", 0.497, 0.4937, 0.9629], ["Sc", 0.8327, 0.5608, 0.8181], ["O", 0.8975, 0.2394, 0.837], ["O", 0.3346, 0.6603, 0.6658], ["O", 0.8484, 0.8381, 0.7217], ["O", 0.8606, 0.9461, 0.9017], ["O", 0.9861, 0.9856, 0.9614], ["Sc", 0.0067, 0.1554, 0.9348], ["Sc", 0.9902, 0.4097, 0.8676], ["O", 0.4741, 0.3251, 0.7909], ["Sc", 0.4781, 0.849, 0.934], ["O", 0.3238, 0.7518, 0.8451], ["Sc", 0.8799, 0.074, 0.8063], ["O", 0.7806, 0.6444, 0.9042], ["O", 0.0108, 0.4919, 0.6643], ["O", 0.6659, 0.8392, 0.6658], ["O", 0.3327, 0.1587, 0.6648], ["N", 0.4954, 0.1368, 0.7369], ["O", 0.078, 0.0933, 0.785], ["Sc", 0.7884, 0.8036, 0.9375], ["O", 0.9974, 0.6615, 0.716], ["Sc", 0.3418, 0.486, 0.6953], ["Sc", 0.1802, 0.1547, 0.6941], ["O", 0.3271, 0.6829, 0.9641], ["O", 0.8661, 0.6811, 0.7795], ["O", 0.0611, 0.8287, 0.9063]]}, "definitions": "The barrier for holes is the channel's valence edge less the insulator's, and that for electrons is the insulator's conduction edge less the channel's. By our own rule, the glass's valence edge passes over one filled level for every 20 anions, which in oxides usually puts it 0.2 to 0.7 eV under the highest, and with nitrogen can put it further. Its conduction edge passes over up to as many empty levels that are spread over fewer than ten atoms.", "run_times": ["r²SCAN and HSE06 on the channel's crystal (8 atoms): 8 s on 16 vCPUs (Intel Xeon).", "melt, quench and vibrations of the glass with PET-MAD, 6 runs (107 atoms): 2,250 to 2,379 s each on 4 vCPUs (AMD EPYC).", "r²SCAN relaxation of the glass in the DFT code, 6 runs (107 atoms): 133 to 619 s each on 16 vCPUs (AMD EPYC, Intel Xeon).", "levels of the glass in the DFT code, once with HSE06 and twice with dielectric-dependent PBE0, 6 runs (107 atoms): 190 to 621 s each on 16 vCPUs (AMD EPYC, Intel Xeon).", "melt and quench of the insulator on the channel with PET-MAD, 10 runs (279 atoms): 700 to 2,378 s each on 16 vCPUs (AMD EPYC, Intel Xeon).", "r²SCAN relaxation of the stack in the DFT code, 10 runs (375 atoms): 166 to 859 s each on 16 vCPUs (AMD EPYC, Intel Xeon)."]}